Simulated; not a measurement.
{"material": "amorphous Ga₇₄Sn₂₆ oxide", "nominal_atomic_percent": {"Ga": 28.14, "O": 61.98, "Sn": 9.89}, "how_its_cells_were_made": "The learned potential PET-MAD-S 1.6 cooled 6 melts of about 100 atoms (starting temperature 3300 to 4100 K) at 72 to 90 K/ps, with its pressure corrected to DFT's, to 45% of their starting temperature, and then to 300 K in a few ps. VASP, in r²SCAN+rVV10 without spin, then relaxed each glass's atoms and volume at 0 K. Springs kept the hot anions from pairing. So fast a quench leaves more disorder than a real glass has, and the composition may really crystallise or unmix.", "cells": 6, "density": {"method": "The volume that VASP's r²SCAN+rVV10 gave after the learned potential's quench.", "known_error": "It was 4% from the measured density (root mean square) in 45 oxide glasses and dense films.", "g_per_cm3": 5.74}, "thermal_conductivity": {"method": "Calculated by the harmonic theory of Allen and Feldman, in r²SCAN+rVV10 without spin, by our plane-wave PAW DFT code. That relaxed each cell's atoms again at its volume, to 0.003 eV/Å, and found its force constants by perturbation theory, at 500 eV and Γ. They were interpolated to 4×4×4 wavevectors, with the long-ranged forces of the Born charges. A mode's diffusivity sums its couplings to the others by the heat flux, and we gave that sum's delta function a Gaussian's standard deviation of 1.1 meV, which is four spacings of the lower half of the modes. The modes have Bose–Einstein statistics, and the structure is frozen at every temperature. Anharmonicity, the long free paths of sound waves, any electrons' heat and a film's interfaces are left out.", "known_error": "It usually reads low, and it failed its check on films. For about 55 bulk oxide glasses at room temperature, it gave a median 0.8 of the measured value, and 0.65 to 1.1 for eight in ten. About a quarter of those were measured as diffusivities, which we multiplied by our own heat capacities. For 19 oxide and nitride films the median was 0.8 too, but that range was 0.5 to 1.6, and it predicted the changes between one laboratory's films no better than assuming none. In–Zn and In–Ga–Zn oxides read 0.45 to 0.75, and no oxide of Hf or Zr could be checked. Other temperatures are nearly unchecked, and the cold values can be much lower still, as Si₃N₄'s was at 100 K.", "numerical_tests": "In tests on three to fourteen oxide cells each, other k-points, a higher cutoff or HSE06 moved the value at 300 K by under 2%. Twice the atoms moved Al₂O₃'s by 2%, and SiO₂'s by −1 ± 8%. VASP's force constants, with our own sum, agreed within 3% in two cells.", "at_300_k_w_per_m_k": 0.889, "its_standard_error_over_the_cells": 0.008, "by_cell_at_300_k_w_per_m_k": {"1": 0.874, "2": 0.905, "3": 0.904, "4": 0.909, "5": 0.871, "6": 0.869}, "thermal_diffusivity_at_300_k_mm2_per_s": 0.345, "by_temperature_w_per_m_k": {"100 K": 0.472, "150 K": 0.639, "200 K": 0.753, "250 K": 0.833, "300 K": 0.889, "400 K": 0.959, "500 K": 0.997, "600 K": 1.02}}, "minimum_thermal_conductivity": {"method": "Cahill and Pohl's formula, for comparison, with the speeds of sound from Voigt's averages of VASP's r²SCAN+rVV10 elastic constants. For those a learned potential proposed how the ions follow a strain.", "known_error": "For about 75 oxides and nitrides, the value at 300 K was a median 1.0 times the measured one, and 0.7 to 1.6 for eight in ten. Such cells' Young's moduli average about a fifth under the measured ones, so the speeds are probably a tenth low.", "longitudinal_and_transverse_speeds_km_per_s": [5.42, 2.87], "at_300_k_w_per_m_k": 1.0, "at_high_temperature_w_per_m_k": 1.2}, "thermodynamics": {"method": "Our harmonic sums over the same r²SCAN+rVV10 modes of our DFT code, at constant volume.", "known_error": "They weren't checked against measurements. They leave out anharmonicity, expansion, the glass transition and the configurational entropy.", "heat_capacity_j_per_g_k": {"100 K": 0.182, "150 K": 0.276, "200 K": 0.35, "250 K": 0.407, "300 K": 0.449, "400 K": 0.503, "500 K": 0.535, "600 K": 0.554}, "vibrational_entropy_at_300_k_j_per_k_and_mole_of_atoms": 19.0, "zero_point_energy_mev_per_atom": 70.8}, "vibrations": {"method": "Our sums over the same harmonic r²SCAN+rVV10 modes and Allen–Feldman diffusivities of our DFT code, with the cells pooled. A participation ratio is 1 where all atoms share a mode's energy equally.", "known_error": "They weren't checked against measurements. In four cells of various glasses, VASP's wavenumbers agreed within about 5 cm⁻¹ (root mean square). So small a cell describes the lowest band poorly, and overstates a localised mode's participation ratio.", "columns": ["per cent of the modes", "their mean diffusivity in mm²/s", "per cent of the conductivity at 300 K", "their mean participation ratio at Γ", "per cent of the infrared intensity at Γ, by the Born charges of every cell"], "by_wavenumber_per_cm": {"0 to 50": [1.2, 1.135, 5.1, 0.15, 0.2], "50 to 100": [6.0, 0.584, 13.6, 0.3, 0.8], "100 to 150": [9.7, 0.467, 17.1, 0.34, 1.4], "150 to 200": [9.8, 0.415, 15.0, 0.4, 3.1], "200 to 250": [9.3, 0.373, 12.3, 0.43, 6.5], "250 to 300": [8.4, 0.318, 9.0, 0.43, 7.3], "300 to 350": [7.5, 0.265, 6.3, 0.41, 7.7], "350 to 400": [5.9, 0.204, 3.6, 0.31, 6.5], "400 to 450": [4.8, 0.199, 2.7, 0.26, 8.6], "450 to 500": [5.4, 0.236, 3.3, 0.25, 12.6], "500 to 550": [5.6, 0.24, 3.2, 0.24, 13.5], "550 to 600": [5.4, 0.234, 2.7, 0.25, 10.7], "600 to 650": [5.4, 0.233, 2.4, 0.23, 7.9], "650 to 700": [4.9, 0.212, 1.8, 0.22, 5.3], "700 to 750": [4.4, 0.167, 1.1, 0.16, 3.8], "750 to 800": [4.1, 0.111, 0.6, 0.1, 2.5], "800 to 850": [1.9, 0.045, 0.1, 0.05, 1.2], "850 to 900": [0.3, 0.011, 0.0, 0.02, 0.2], "900 to 950": [0.1, 0.011, 0.0, 0.01, 0.1]}}, "dielectric_response": {"method": "Perturbation theory in r²SCAN+rVV10 by our DFT code, on a shifted 2×2×2 mesh, with the ions' part from the harmonic modes at Γ. One soft mode can dominate that part in a cell, so these are medians over every cell.", "known_error": "These weren't themselves checked against measurements. In 356 oxide cells both constants were a median 2% above those of a method in VASP, whose static constant erred by about 25% against measured oxides. That one was 1.6 to 1.8 times too high for five of nine films with much La or Zr, and only 0.4 to 0.6 of the four highest measured constants, those of Nb₂O₅, SrTa₂O₆, LaLuO₃ and a bismuth borate.", "electronic_dielectric_constant": 3.84, "static_dielectric_constant": 12.7, "mean_born_charges_e": {"Ga": 3.02, "O": -2.02, "Sn": 4.04}}, "run_times": ["r²SCAN+rVV10 relaxation, perturbation theory with a field and Allen–Feldman sums in our DFT code, 6 runs (97 to 100 atoms): 528 to 735 s each on 16 vCPUs (AMD EPYC)."]}